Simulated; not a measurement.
{"formula": "Ba2Pd6AgB", "space_group": "R-3m", "property": "relaxed structure and formation energy", "method": {"name": "r²SCAN", "program": "dft", "known_error": "On alloys and other crystals with few anions or none in our tests, it missed measured formation enthalpies by 0.05 eV per atom and volumes by 1.5% on average. Its competing phases and elements may have used any of our builds. Put on one zero, their energies agreed within 0.13 meV per atom in nine of ten, but about one magnetic run in fifty ended in another state."}, "notes": ["A learned potential took the relaxation's first steps, and DFT finished it. No distortion of lower symmetry was looked for, except any that an order of spins or orbitals brings, so the crystal may be unstable against one.", "The hull is built from a list of measured and predicted phases of these elements, in the same method. Most of those were relaxed by a learned potential and then loosely by DFT, which in a few left the potential's cell as it was.", "In our tests the cohesive energies of 22 transition metals missed by 0.4 eV per atom on average, and a compound carries its elements' errors in proportion.", "The states at the Fermi level are averaged over about 0.1 eV.", "Our list of phases has no other structure of this formula, so none was compared."], "values": {"formation_energy_eV_per_atom": -0.474, "energy_above_hull_meV_per_atom": 40, "cohesive_energy_eV_per_atom": 4.25, "band_gap_eV": 0.0, "states_at_fermi_level_per_eV_per_atom": 0.22, "unenhanced_sommerfeld_coefficient_mJ_per_K2_per_mol_of_atoms": 0.52, "density_g_per_cm3": 8.5, "volume_Å3_per_atom": 20.16, "magnetic_order": "none", "dimensions_of_bonding": 3, "is_polar": false, "nearest_neighbours_Å": {"Pd–B": 2.1, "Pd–Ag": 2.76, "Ba–Pd": 3.17}, "neighbours": {"Ba": "12 Pd (6 at 3.17, 3 at 3.69 and 3 at 3.78 Å), 3 Ag at 3.59 Å, 3 Ba at 4.06 Å and 3 B at 4.08 Å [1 more B at 4.42 Å]", "Pd": "1 B at 2.10 Å, 1 Ag at 2.76 Å, 6 Pd (2 at 2.81, 2 at 2.82 and 2 at 3.11 Å) and 4 Ba (2 at 3.17, 1 at 3.69 and 1 at 3.78 Å)", "Ag": "6 Pd at 2.76 Å and 6 Ba at 3.59 Å [icosahedron]", "B": "6 Pd at 2.10 Å [BPd₆ octahedron, angles 84 to 96°]"}, "lowest_mixture_of_other_formulas": [{"formula": "BaPd4B", "space_group": "Pnma", "share_of_atoms": 0.6, "formation_energy_eV_per_atom": -0.524, "structure_is_from": "the Materials Project"}, {"formula": "BaPd2", "space_group": "Fd-3m", "share_of_atoms": 0.15, "formation_energy_eV_per_atom": -0.648, "structure_is_from": "the Materials Project"}, {"formula": "Ba3Pd5Ag10", "space_group": "Amm2", "share_of_atoms": 0.15, "formation_energy_eV_per_atom": -0.33, "structure_is_from": "our own calculations"}, {"formula": "Ba3Pd7Ag2", "space_group": "R-3m", "share_of_atoms": 0.1, "formation_energy_eV_per_atom": -0.526, "structure_is_from": "Alexandria"}], "energy_above_that_mixture_meV_per_atom": 40}, "structure": {"cell": {"a": 5.92, "c": 19.931}, "sites": [["Ba", "6c", 0, 0, 0.2784], ["Pd", "18h", 0.1582, 0.8418, 0.1122], ["Ag", "3a", 0, 0, 0], ["B", "3b", 0, 0, 0.5]], "relaxed_in": "r²SCAN", "before_relaxation": {"source": "a calculated one from the Alexandria database", "space_group": "R-3m", "cell": {"a": 5.996, "c": 20.079}, "sites": [["Ba", "6c", 0, 0, 0.2786], ["Pd", "18h", 0.1581, 0.8419, 0.1125], ["Ag", "3a", 0, 0, 0], ["B", "3b", 0, 0, 0.5]]}}, "notes_on_the_results": {"notes": ["The formation energy is relative to bcc Ba, fcc Pd (ferromagnetic in r²SCAN, unlike the real metal; the moments lower that metal by about 10 meV per Pd atom), fcc Ag and α-rhombohedral B.", "No lower state came from starting with parallel spins.", "Its electrons could fill whole bands, but these overlap the next by at least 0.83 eV."]}, "run_times": {"relaxation_and_ground_state": ["The learned potential PET-MAD, first guess at the structure, which DFT may not use (10 atoms): 10 s on 4 vCPUs (AMD EPYC).", "r²SCAN single point, 5 runs (10 atoms): from 12 s (196 k-points, light settings) to 27 s (675 k-points) on 4 vCPUs (AMD EPYC), summing to 89 s.", "r²SCAN relaxation (10 atoms, 200 k-points, 5 steps): 11 s on 16 vCPUs (AMD EPYC).", "r²SCAN single point with band energies (10 atoms, 245 k-points, bands at 162 k-points): 16 s on 16 vCPUs (AMD EPYC).", "Together these used 14 vCPU-minutes."]}}